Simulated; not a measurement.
{"formula": "Cs2FeCl4", "space_group": "I4/mmm", "property": "effective masses", "method": {"name": "r²SCAN+U+rVV10 without spin–orbit coupling or phonons, as the bare bands' conductivity masses, averaged over each edge's carriers at 300 K", "program": "The DFT code and BoltzTraP2 26.3.1"}, "notes": ["A carrier's mass is the harmonic mean over directions.", "The distance to the next band is the least at one k-point, among the states within 0.1 eV of the edge.", "The moments are held in their order, which a real crystal may have lost at 300 K. Another order, even of nearly the same energy, can halve or double a heavy mass.", "Values are capped at 50 mₑ. A heavier mass is only rough, and the interpolation's noise can make it far too light.", "These masses can depend strongly on the U, and with the same U two codes differed by a quarter in one of our tests. Real carriers in such a crystal may hop as small polarons, which are left out.", "The remaining notes are on the crystal's structure and ground state.", "In our tests on five chlorides and bromides, the gap in r²SCAN with a U was up to 1.5 eV too narrow.", "r²SCAN+U+rVV10 can choose the wrong magnetic order, or give one to a crystal that really has none."], "caution": "Some of these results are doubtful; see the notes after them.", "structure": {"cell": {"a": 5.09, "c": 16.547}, "sites": [["Cs", "4e", 0, 0, 0.3577], ["Fe", "2a", 0, 0, 0], ["Cl", "4c", 0, 0.5, 0], ["Cl", "4e", 0, 0, 0.1478]], "relaxed_in": "r²SCAN+U+rVV10 (U = 2.5 eV on Fe)", "starting_structure": "a calculated one from the Alexandria database"}, "values": {"electron_mass_mₑ": 2.8, "electron_masses_by_direction_mₑ": {"in the ab plane": 1.9, "along c": "over 50"}, "electron_density_of_states_mass_mₑ": 4.2, "effective_density_of_conduction_states_at_300_K_per_cm3": 2.2e+20, "distance_to_the_next_conduction_band_of_its_spin_eV": 0.04, "hole_mass_mₑ": 7.1, "hole_masses_by_direction_mₑ": {"in the ab plane": 4.7, "along c": "over 50"}, "hole_density_of_states_mass_mₑ": 7.4, "effective_density_of_valence_states_at_300_K_per_cm3": 5.1e+20, "distance_to_the_next_valence_band_of_its_spin_eV": 0.81}, "ground_state": {"method": "r²SCAN+U+rVV10", "program": "dft", "energy_above_hull_meV_per_atom": 4, "magnetic_order": "antiferromagnetic"}, "notes_on_the_results": {"notes": ["Electrons: 1.89 mₑ in the ab plane and 240 along c, with a harmonic mean of 2.83. Their density-of-states mass, with all bands and valleys, is 4.19 mₑ. At the edge's own wavevector, the next band of its spin lies 0.15 eV higher. Among the states within 0.1 eV of the edge, that vertical distance falls to about 0.04 eV.", "Holes: 4.71 mₑ in the ab plane and over 46000 along c, with a harmonic mean of 7.06. Their density-of-states mass, with all bands and valleys, is 7.45 mₑ. At the edge's own wavevector, the next band of its spin lies 0.98 eV lower. Among the states within 0.1 eV of the edge, that vertical distance falls to about 0.81 eV.", "The magnetic cell is twice as large as the crystal's primitive cell. That folds the bands, so the next band can be the same one, brought from another wavevector.", "The remaining notes are on the crystal's structure and ground state.", "An estimate puts this formula's other structure higher. It rests on a stored DFT result in the DFT code's r²SCAN+U, shifted by a fit to the scale of the DFT code's r²SCAN+U+rVV10. Only the shift depends on a structure that a learned potential relaxed."], "on_the_method": {"known_error": "We have no test on magnets or on bands as narrow as its holes', whose masses depend strongly on the functional and the U, and whose real carriers often hop as small polarons."}}, "run_times": {"this_property": ["r²SCAN+U+rVV10 single point with band energies, 6 runs (14 atoms, 120 k-points, spin-polarised): from 11 s (bands at 2 k-points) to 89 s (bands at 320 k-points) on 16 vCPUs (Intel Xeon), summing to 4.8 min.", "BoltzTraP2, band interpolation and Boltzmann transport (14 atoms, 8 bands, 282 irreducible k-points): 4 s on 4 vCPUs (AMD EPYC).", "Together these used 77 vCPU-minutes."]}}